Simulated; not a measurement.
{"formula": "SmSeCl", "space_group": "Pmmn", "property": "refractive index and optical absorption", "method": {"name": "r²SCAN+rVV10 by independent particles, moved to HSE06's gap, without excitons, local fields, phonons or spin–orbit coupling", "program": "our DFT code", "known_error": "We have no test with 4f electrons held in the core, and in our tests on 54 other crystals with direct gaps over 1.2 eV, it missed the refractive index measured below the gap by 3% on average."}, "notes": ["Local fields would lower the index and the absorption most for light polarised perpendicular to its layers. In our tests on four layered semiconductors, that index less the one within the layers was 0.2 to 0.6 too high, so a large birefringence may be half the real one, and a small one many times too small or of the wrong sign. The 4f electrons of Sm are held in the core, so every transition from or to them is missing, and the real crystal can absorb light below these onsets.", "The onsets share the error of HSE06's gap. In our tests on six semiconductors with 4f electrons in the core, HSE06's gap was narrower than the measured one, mostly an edge of absorption, by 0.35 eV on average and by up to 0.6.", "The remaining notes are on the crystal's structure and ground state.", "Sm is calculated as trivalent, with its 4f electrons held in the core, so their moment and levels are left out. Its PAW file is pslibrary's, regenerated with an added f projector that was set by agreement with VASP.", "Sm's empty 4f level may really lie below the conduction band, and narrow the gap.", "The gap in r²SCAN+rVV10 is usually too narrow, unless a real 4f level lies inside it."], "caution": "The crystal's structure or ground state is in some doubt; see the notes after the results.", "structure": {"origin_choice": 2, "cell": {"a": 4.168, "b": 5.685, "c": 7.563}, "sites": [["Sm", "2a", 0.25, 0.25, 0.1651], ["Se", "2b", 0.25, 0.75, 0.1063], ["Cl", "2b", 0.25, 0.75, 0.6025]], "relaxed_in": "r²SCAN+rVV10", "starting_structure": "a calculated one from the Alexandria database"}, "values": {"refractive_index_at_long_wavelengths": 2.2, "electronic_permittivity": 4.85, "refractive_index_at_589_nm": 2.32, "refractive_index_at_589_nm_by_polarisation": {"along a": 2.28, "along b": 2.51, "along c": 2.16}, "birefringence_at_long_wavelengths": 0.268, "birefringence_at_589_nm": 0.356, "abbe_number": 13, "onset_of_direct_absorption_at_1_per_μm_eV": 3.68, "onset_above_band_gap_eV": 0.47, "onset_of_direct_absorption_at_10_per_μm_eV": 3.79, "direct_absorption_at_589_nm_per_μm": 0, "efficiency_of_an_ideal_solar_cell_0.5_μm_thick_by_direct_absorption_percent": 0.6}, "ground_state": {"method": "r²SCAN+rVV10", "program": "our DFT code", "energy_above_hull_meV_per_atom": 69, "magnetic_order_without_4f_moments": "none"}, "notes_on_the_results": {"notes": ["Every transition is moved up by 0.54 eV, which makes the least direct gap 3.22 eV, as in HSE06. The band gap in HSE06 is 3.20 eV, and without phonons nothing is absorbed between the two.", "The transition across r²SCAN+rVV10's least direct gap, at Γ, is forbidden or nearly so: its Kane energy 2|p|²/m is under 0.01 eV. The first transition at that point whose mean Kane energy is 1 eV or more lies 0.60 eV higher.", "Direct absorption that is under 1 per μm, but can still matter in a thick piece, begins at the least direct gap of 3.22 eV.", "Some polarisation reaches 1 per μm at 3.66 eV, and at 3.80 eV all of them do, a spread of 0.14 eV. By axis, it is first reached at 3.66 eV along a, 3.70 eV along b and 3.80 eV along c.", "Up to 10 eV, the mean ε₂, smoothed by 0.1 eV, has peaks of 6.9 at 4.3 eV and 7.1 at 7.7 eV.", "The remaining notes are on the crystal's structure and ground state.", "Another structure of this formula, one built by analogy with a form of LaSeCl, in space group Pnma, lies 59 meV per atom below the crystal."]}, "run_times": {"this_property": ["Our DFT code, HSE06 single point with band energies (6 atoms, 64 k-points, bands at 2 k-points): 88 s on 16 vCPUs (Intel Xeon).", "Our DFT code, r²SCAN+rVV10 single point with independent-particle optics (6 atoms, 96 k-points, 48-point k-mesh for the optics, 77 bands, k·p interpolation between the k-points): 60 s on 4 vCPUs (Intel Xeon).", "Our DFT code, r²SCAN+rVV10 single point with independent-particle optics (6 atoms, 96 k-points, 1 k-point for the optics, 24 empty bands): 19 s on 4 vCPUs (Intel Xeon).", "Together these used 29 vCPU-minutes."]}}